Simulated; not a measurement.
{"formula": "ScFe4Sb12", "space_group": "Im-3", "property": "relaxed structure and formation energy", "method": {"name": "r²SCAN", "program": "dft", "known_error": "On magnetic metals in our tests, it missed measured formation enthalpies by 0.08 eV per atom and volumes by 2% on average. Its competing phases and elements may have used any of our builds. Put on one zero, their energies agreed within 0.13 meV per atom in nine of ten, but about one magnetic run in fifty ended in another state."}, "notes": ["A learned potential took the relaxation's first steps, and DFT finished it. No distortion of lower symmetry was looked for, except any that an order of spins or orbitals brings, so the crystal may be unstable against one.", "The values with spin–orbit coupling rest on a further run, with no atom moved and the spins started along c. All the others leave it out.", "The hull is built from a list of measured and predicted phases of these elements, in the same method. Most of those were relaxed by a learned potential and then loosely by DFT, which in a few left the potential's cell as it was.", "In our tests the cohesive energies of 22 transition metals missed by 0.4 eV per atom on average, and a compound carries its elements' errors in proportion.", "The states at the Fermi level are averaged over about 0.1 eV.", "Our list of phases has no other structure of this formula, so none was compared.", "r²SCAN puts the magnetic metals Cr, Fe and Co too low in energy beside many of their compounds, so one that has been made can seem unstable, most of all where that element is among its competing phases. In our tests, the formation energies of CoSb, Co₂P, Zr₂Co, HfCo₂, FeGe, FeSi and Cr₃Si lay about 0.1 to 0.2 eV per atom above measured ones, but those of Pt's alloys with Cr or Fe (CrPt₃, FePt, FePt₃ and Fe₃Pt) lay about as far below.", "r²SCAN can give a metal moments that are too large, or that the real one lacks, and can choose the wrong order."], "structure": {"cell": {"a": 9.158}, "sites": [["Sc", "2a", 0, 0, 0], ["Fe", "8c", 0.25, 0.25, 0.25], ["Sb", "24g", 0, 0.1586, 0.3323]], "relaxed_in": "r²SCAN", "before_relaxation": {"source": "a calculated one from the Alexandria database", "space_group": "Im-3", "cell": {"a": 9.151}, "sites": [["Sc", "2a", 0, 0, 0], ["Fe", "8c", 0.25, 0.25, 0.25], ["Sb", "24g", 0, 0.1608, 0.3307]]}}, "values": {"formation_energy_eV_per_atom": -0.013, "energy_above_hull_meV_per_atom": 118, "cohesive_energy_eV_per_atom": 3.14, "band_gap_eV": 0.0, "states_at_fermi_level_per_eV_per_atom": 0.26, "unenhanced_sommerfeld_coefficient_mJ_per_K2_per_mol_of_atoms": 0.62, "density_g_per_cm3": 7.48, "volume_Å3_per_atom": 22.59, "magnetic_order": "antiferromagnetic", "kind_of_order_is_decided_in_this_method": true, "net_moment_μB_per_formula_unit": 0.0, "formation_energy_with_spin_orbit_eV_per_atom": -0.01, "band_gap_with_spin_orbit_eV": 0.0, "states_at_fermi_level_with_spin_orbit_per_eV_per_atom": 0.27, "dimensions_of_bonding": 3, "is_polar": false, "nearest_neighbours_Å": {"Fe–Sb": 2.55, "Sc–Sb": 3.37}, "neighbours": {"Sc": "12 Sb at 3.37 Å [distorted icosahedron]", "Fe": "6 Sb at 2.55 Å [octahedron, angles 86 to 94°]", "Sb": "2 Fe at 2.55 Å (128° apart), 2 Sb at 2.90 and 3.07 Å and 1 Sc at 3.37 Å"}, "shortest_distances_of_other_pairs_Å": {"Sc–Fe": 3.97}, "lowest_mixture_of_other_formulas": [{"formula": "Sb", "share_of_atoms": 0.647}, {"formula": "Fe", "share_of_atoms": 0.235}, {"formula": "ScSb", "space_group": "Fm-3m", "share_of_atoms": 0.118, "formation_energy_eV_per_atom": -1.121, "structure_is_from": "the Materials Project"}], "energy_above_that_mixture_meV_per_atom": 118}, "notes_on_the_results": {"notes": ["The formation energy is relative to hcp Sc (ferromagnetic in r²SCAN, unlike the real metal; the moments lower that metal by about 40 meV per Sc atom), ferromagnetic bcc Fe and rhombohedral Sb."]}, "run_times": {"relaxation_and_ground_state": ["The learned potential PET-OMat, first guess at the structure, which DFT may not use (17 atoms): 9 s on 4 vCPUs (AMD EPYC).", "r²SCAN single point, 2 runs (17 atoms, spin-polarised): 73 s (3×3×3 k-mesh) and 2.7 min (108 k-points, light settings) on 4 vCPUs (Intel Xeon).", "r²SCAN single point (17 atoms, 5×5×5 k-mesh, spin-polarised, light settings): 27 s on 16 vCPUs (Intel Xeon).", "r²SCAN relaxation, 6 runs (spin-polarised): from 12 s (17 atoms, 5×5×5 k-mesh, 4 steps) to 87 s (17 atoms, 5×5×5 k-mesh, 7 steps) on 16 vCPUs, summing to 5.2 min.", "r²SCAN single point, 5 runs (17 atoms, light settings): from 23 s (5×5×5 k-mesh) to 54 s (128 k-points, spin-polarised) on 4 vCPUs (Intel Xeon), summing to 3.6 min.", "r²SCAN single point, 15 runs (spin-polarised): from 13 s (17 atoms, 5×5×5 k-mesh, light settings) to 1.7 min (34 atoms, 128 k-points) on 16 vCPUs (Intel Xeon), summing to 12 min.", "r²SCAN single point with band energies (34 atoms, 128 k-points, bands at 32 k-points, spin-polarised): 3.6 min on 16 vCPUs (Intel Xeon).", "r²SCAN single point with density of states (34 atoms, 32 k-points, 256-point k-mesh for the density of states, spin-polarised): 61 s on 16 vCPUs (Intel Xeon).", "r²SCAN+SOC single point with density of states (34 atoms, 32 k-points, 256-point k-mesh for the density of states): 19 min on 16 vCPUs (Intel Xeon).", "Together these used 12 vCPU-hours."]}}